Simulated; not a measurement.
{"material": "amorphous SiO₂/largely crystalline HfO₂ with an oxide layer of 50% Be and 50% Ra", "family": "dipole layers between amorphous silica and largely crystalline hafnia", "design": {"dopant": "Ra", "codopant": "Be", "share": 50}, "added_cations_1e14_per_cm2": {"Be": 3.63, "Ra": 3.63}, "method": "Learned potentials made this structure. NEP89 quenched the two films, and PET-MAD relaxed them, and then, with every mass set to 25 u, melted the middle of the stack at 5000 K, held it at 3200 K for 4.5 ps, cooled it to 1400 K in 9 ps and then to 100 K, and relaxed it. r²SCAN at 500 eV (PAW, Γ point, dipole correction) then relaxed it for up to 12 steps, towards 0.12 eV/Å. Atoms tagged 0 stayed where the potentials put them, and those tagged 2 moved as one body. The undoped stacks' and crystalline oxides' values were calculated beforehand in the DFT code, with the same PAW files. A threshold shift is the vacuum step of a blank, which is the same stack with a layer of HfO₂, less this stack's.", "check_against_measurements": "This method missed its check: for six elements, differences between mean shifts were 0.32 V off, where 0.25 was allowed and predicting no change gives 0.44. That supports a large change's direction, and not its size. The other quantities are unchecked. No measured shift was compared for Be. No measured shift was compared for Ra.", "limits": "There is no silicon channel, gate metal or fixed charge, and the layer was put at the interface by hand. The potentials have no explicit long-range electrostatics. PET-MAD's energies favour large dipoles more than r²SCAN's do, so it probably exaggerates differences between layers. The slab's free faces can set its gap. The melt's height is fixed by an assumed volume for each oxide, which the added thickness mostly repeats.", "note": "This is one small glass. Its step scatters from glass to glass by 0.6 to 1.2 V, depending on the layer, so only the mean of many is a prediction. A state's shares are as the DFT code divides it among the atoms, and another division would give other shares.", "zero_of_the_shifts": "The blank only adds HfO₂ to HfO₂, which should shift nothing, yet its vacuum step lies 0.26 ± 0.05 V from that of the stack with no layer, for an unknown cause. So the zero of these shifts is unsure by about that much, and those from the blank were mostly more negative than the measured ones.", "threshold_shift_of_all_cells_V": {"mean": -0.628, "standard_error": 0.077, "cells": 128, "mean_from_the_stack_with_no_layer": -0.363}, "r2SCAN": {"vacuum_step_hafnia_less_silica_eV": -0.724, "slab_gap_eV": 3.979, "highest_filled_state_shares": {"O": 0.92, "Si": 0.0, "Hf": 0.06, "Be": 0.0, "Ra": 0.01}, "lowest_empty_state_shares": {"O": 0.39, "Si": 0.0, "Hf": 0.61, "Be": 0.0, "Ra": 0.0}, "threshold_shift_V": -0.936, "largest_force_left_eV_per_angstrom": 0.32, "dopants": {"Be": {"effective_coordination_number": 2.72, "oxygen_bond_angstrom": 1.52, "share_of_its_oxygens_on_Si": 0.33, "share_of_its_oxygens_on_Hf": 0.56}, "Ra": {"effective_coordination_number": 6.27, "oxygen_bond_angstrom": 2.825, "share_of_its_oxygens_on_Si": 0.32, "share_of_its_oxygens_on_Hf": 0.64}}, "Si_O_Si_bridges": 46, "oxygens_on_one_Si": 4, "O_O_bonds": 0}, "structure_from_the_learned_potentials": {"cell_angstrom": [10.5, 10.5, 29.0], "elements": "O O O O O O Si O O O O Si O Si O O O O O O Si Si O O O Si O O Si Si O O Si O O O Si Si O O O Si O Si O Si O O O O O Si Si Si O O Si Si O Si O Si O Si O O O Si O O O Si O Hf Hf O O Hf O Hf Hf O O Hf O O Hf O O O O O Hf Hf Hf O O O O O O Hf O Hf O O O Hf O Hf O Hf Hf Hf O O Hf O O O O O O Hf O O O O O O O O Hf O O O Hf Hf O O Hf Hf O O O Be Be O Be O Ra O O Be Ra O O Ra O Ra", "tags": "0111001010010010101010111001010000101100101101000110011100100100110111011222112211222222211111112221222212221112211111212111122211211221212221111111111111111111", "positions_angstrom": [[5.513, 0.102, 5.599], [9.511, 0.722, 9.813], [0.944, 5.461, 13.57], [6.286, 9.052, 12.091], [1.048, 9.253, 6.363], [4.401, 6.578, 8.487], [4.348, 3.638, 9.731], [0.268, 1.223, 5.558], [4.646, 2.448, 10.807], [9.171, 1.807, 7.544], [7.974, 6.078, 5.43], [4.778, 2.013, 12.363], [6.774, 4.021, 6.408], [9.333, 6.546, 8.172], [8.208, 8.836, 9.997], [2.059, 8.61, 8.676], [0.156, 9.036, 10.607], [5.366, 3.629, 8.49], [9.331, 6.49, 9.778], [2.837, 3.448, 9.05], [5.327, 7.52, 9.36], [8.251, 4.642, 6.208], [6.67, 6.76, 9.88], [8.134, 7.146, 12.04], [4.804, 3.191, 13.417], [6.03, 10.327, 8.613], [4.247, 4.987, 6.445], [6.433, 0.279, 10.114], [10.263, 1.562, 8.697], [1.666, 8.486, 10.318], [8.074, 7.434, 7.617], [4.642, 2.486, 6.191], [9.298, 1.867, 5.924], [9.106, 3.44, 5.486], [0.901, 0.362, 12.795], [2.879, 0.58, 6.098], [6.85, 10.488, 11.648], [1.681, 5.731, 12.162], [4.71, 0.629, 8.072], [7.489, 8.835, 5.503], [3.516, 0.972, 12.692], [4.408, 0.924, 6.482], [1.553, 7.03, 11.089], [2.178, 0.531, 11.824], [7.22, 0.104, 7.56], [4.498, 6.232, 11.635], [5.75, 8.758, 8.376], [9.016, 5.047, 7.598], [2.831, 7.26, 6.542], [1.875, 1.767, 10.839], [2.554, 9.641, 11.06], [1.318, 0.357, 6.478], [1.547, 7.996, 7.269], [1.614, 3.2, 10.123], [3.243, 6.013, 12.625], [1.541, 4.406, 11.205], [7.268, 7.373, 6.184], [4.265, 6.544, 6.865], [7.117, 8.019, 14.326], [5.257, 3.793, 6.877], [1.049, 0.831, 8.015], [6.801, 7.69, 12.844], [5.643, 7.14, 6.223], [7.098, 10.354, 5.948], [4.558, 4.964, 10.651], [4.427, 7.604, 10.726], [0.276, 7.023, 7.552], [9.313, 9.855, 10.568], [5.702, 6.484, 12.698], [0.225, 2.986, 9.333], [8.124, 0.929, 5.286], [8.089, 7.268, 10.436], [4.048, 10.211, 18.014], [0.466, 1.935, 23.283], [0.467, 7.19, 23.282], [5.719, 3.088, 23.705], [2.257, 10.176, 19.964], [5.544, 3.334, 17.374], [9.22, 8.34, 23.706], [9.218, 9.775, 22.178], [0.572, 1.069, 19.532], [9.265, 10.043, 20.058], [2.212, 8.338, 23.708], [7.466, 7.192, 23.286], [7.466, 0.686, 21.697], [3.966, 0.686, 21.695], [2.217, 4.524, 22.185], [5.717, 8.34, 23.714], [9.217, 5.898, 23.655], [5.682, 4.635, 20.098], [9.352, 1.434, 14.22], [4.108, 4.865, 17.903], [5.528, 8.732, 18.384], [2.238, 9.026, 18.091], [7.463, 0.734, 19.622], [8.836, 7.021, 18.996], [7.47, 3.412, 21.89], [3.967, 5.937, 21.7], [0.47, 5.929, 21.702], [0.504, 10.25, 17.988], [0.468, 3.403, 21.892], [3.966, 7.188, 23.286], [5.714, 0.648, 23.652], [2.216, 9.773, 22.176], [3.677, 2.375, 17.756], [0.467, 8.653, 21.883], [2.219, 5.896, 23.656], [5.718, 4.529, 22.18], [2.446, 8.919, 16.188], [3.961, 1.098, 19.494], [7.469, 4.431, 17.97], [5.716, 9.776, 22.182], [9.22, 4.526, 22.184], [7.426, 5.657, 19.599], [0.753, 7.764, 18.739], [9.216, 4.703, 20.095], [2.168, 3.787, 17.979], [5.67, 10.122, 20.104], [2.215, 3.085, 23.713], [5.957, 1.948, 18.955], [3.967, 3.411, 21.896], [9.113, 8.567, 16.412], [0.685, 2.354, 17.784], [4.167, 5.951, 19.591], [2.237, 2.256, 19.784], [9.216, 0.645, 23.65], [3.968, 8.66, 21.897], [0.466, 0.679, 21.698], [8.548, 10.44, 11.951], [8.392, 2.257, 16.489], [7.466, 5.938, 21.702], [2.077, 4.27, 15.98], [9.439, 8.857, 18.25], [9.217, 3.088, 23.71], [5.715, 5.898, 23.654], [7.429, 9.797, 18.196], [7.467, 1.942, 23.279], [0.238, 6.036, 19.566], [7.466, 8.66, 21.895], [2.215, 0.643, 23.648], [3.966, 1.938, 23.281], [9.346, 3.336, 17.8], [0.274, 4.901, 17.967], [2.192, 5.128, 19.804], [9.096, 2.002, 19.316], [5.404, 3.284, 14.823], [9.978, 0.732, 13.133], [10.0, 3.912, 15.439], [0.866, 4.538, 14.981], [5.451, 2.06, 15.805], [7.316, 10.452, 15.499], [6.181, 1.14, 12.547], [3.632, 7.65, 18.674], [9.268, 2.571, 15.217], [3.871, 6.54, 15.489], [5.828, 7.93, 16.698], [5.971, 7.106, 19.516], [8.194, 6.221, 15.725], [5.744, 4.529, 15.681], [2.544, 0.997, 15.548]]}, "structure_after_r2SCAN": {"cell_angstrom": [10.5, 10.5, 29.0], "elements": "O O O O O O Si O O O O Si O Si O O O O O O Si Si O O O Si O O Si Si O O Si O O O Si Si O O O Si O Si O Si O O O O O Si Si Si O O Si Si O Si O Si O Si O O O Si O O O Si O Hf Hf O O Hf O Hf Hf O O Hf O O Hf O O O O O Hf Hf Hf O O O O O O Hf O Hf O O O Hf O Hf O Hf Hf Hf O O Hf O O O O O O Hf O O O O O O O O Hf O O O Hf Hf O O Hf Hf O O O Be Be O Be O Ra O O Be Ra O O Ra O Ra", "tags": "0111001010010010101010111001010000101100101101000110011100100100110111011222112211222222211111112221222212221112211111212111122211211221212221111111111111111111", "positions_angstrom": [[5.513, 0.102, 5.599], [9.5, 0.751, 9.82], [0.846, 5.686, 13.466], [6.204, 9.061, 12.087], [1.048, 9.253, 6.363], [4.401, 6.578, 8.487], [4.346, 3.651, 9.723], [0.268, 1.223, 5.558], [4.697, 2.452, 10.75], [9.171, 1.807, 7.544], [7.974, 6.078, 5.43], [4.88, 2.099, 12.317], [6.774, 4.021, 6.408], [9.333, 6.546, 8.172], [8.265, 8.841, 9.926], [2.059, 8.61, 8.676], [0.183, 9.139, 10.661], [5.366, 3.629, 8.49], [9.318, 6.483, 9.778], [2.837, 3.448, 9.05], [5.325, 7.525, 9.366], [8.251, 4.642, 6.208], [6.677, 6.783, 9.879], [8.127, 7.242, 12.047], [4.907, 3.326, 13.304], [6.03, 10.327, 8.613], [4.247, 4.987, 6.445], [6.406, 0.271, 10.104], [10.263, 1.562, 8.697], [1.676, 8.578, 10.315], [8.074, 7.434, 7.617], [4.642, 2.486, 6.191], [9.298, 1.867, 5.924], [9.106, 3.44, 5.486], [1.132, 0.395, 12.932], [2.879, 0.58, 6.098], [6.821, 10.474, 11.637], [1.662, 5.836, 12.096], [4.71, 0.629, 8.072], [7.489, 8.835, 5.503], [3.649, 1.046, 12.662], [4.408, 0.924, 6.482], [1.562, 7.113, 11.027], [2.299, 0.6, 11.847], [7.22, 0.104, 7.56], [4.481, 6.241, 11.622], [5.75, 8.758, 8.376], [9.016, 5.047, 7.598], [2.831, 7.26, 6.542], [1.869, 1.843, 10.908], [2.604, 9.73, 11.018], [1.318, 0.357, 6.478], [1.547, 7.996, 7.269], [1.606, 3.243, 10.127], [3.214, 6.054, 12.592], [1.517, 4.49, 11.155], [7.268, 7.373, 6.184], [4.265, 6.544, 6.865], [7.011, 8.031, 14.358], [5.257, 3.793, 6.877], [1.049, 0.831, 8.015], [6.763, 7.719, 12.861], [5.643, 7.14, 6.223], [7.098, 10.354, 5.948], [4.545, 4.977, 10.631], [4.397, 7.613, 10.703], [0.276, 7.023, 7.552], [9.293, 9.89, 10.601], [5.7, 6.503, 12.641], [0.239, 2.99, 9.312], [8.124, 0.929, 5.286], [8.096, 7.304, 10.438], [3.984, 10.965, 17.927], [0.545, 2.695, 23.133], [0.546, 7.95, 23.132], [5.798, 3.848, 23.555], [2.3, 10.891, 19.888], [5.656, 3.976, 17.187], [9.299, 9.099, 23.556], [9.296, 10.534, 22.028], [0.653, 1.738, 19.405], [9.35, 10.738, 19.931], [2.291, 9.097, 23.558], [7.545, 7.951, 23.137], [7.545, 1.445, 21.547], [4.045, 1.445, 21.545], [2.296, 5.284, 22.035], [5.796, 9.099, 23.564], [9.296, 6.657, 23.505], [5.776, 5.368, 19.958], [9.576, 1.935, 14.076], [4.195, 5.578, 17.708], [5.556, 9.518, 18.212], [2.278, 9.671, 17.987], [7.554, 1.427, 19.456], [8.942, 7.651, 18.778], [7.549, 4.172, 21.74], [4.046, 6.696, 21.55], [0.549, 6.688, 21.552], [0.579, 10.909, 17.879], [0.547, 4.162, 21.743], [4.045, 7.947, 23.136], [5.793, 1.407, 23.502], [2.295, 10.532, 22.026], [3.807, 3.088, 17.657], [0.546, 9.412, 21.733], [2.298, 6.655, 23.506], [5.797, 5.288, 22.031], [2.47, 9.403, 16.123], [4.034, 1.834, 19.381], [7.599, 5.057, 17.758], [5.795, 10.536, 22.032], [9.299, 5.286, 22.034], [7.531, 6.299, 19.378], [0.816, 8.431, 18.663], [9.303, 5.394, 19.961], [2.256, 4.424, 17.829], [5.73, 10.835, 19.948], [2.294, 3.844, 23.563], [6.058, 2.661, 18.854], [4.046, 4.17, 21.746], [9.297, 9.227, 16.269], [0.786, 2.993, 17.692], [4.261, 6.644, 19.391], [2.32, 2.966, 19.662], [9.295, 1.405, 23.5], [4.047, 9.419, 21.747], [0.545, 1.438, 21.548], [8.454, 10.39, 11.924], [8.491, 2.668, 16.397], [7.545, 6.698, 21.552], [2.174, 4.703, 15.812], [9.508, 9.528, 18.126], [9.296, 3.847, 23.56], [5.794, 6.657, 23.504], [7.524, 10.443, 18.077], [7.546, 2.701, 23.129], [0.325, 6.675, 19.39], [7.545, 9.419, 21.746], [2.294, 1.402, 23.499], [4.045, 2.697, 23.131], [9.442, 3.899, 17.587], [0.35, 5.56, 17.765], [2.285, 5.812, 19.637], [9.177, 2.679, 19.186], [5.512, 3.676, 14.684], [10.433, 1.093, 13.372], [10.082, 4.313, 15.408], [0.957, 4.854, 14.876], [5.578, 2.544, 15.755], [7.4, 10.851, 15.262], [6.244, 1.193, 12.519], [3.735, 8.41, 18.675], [9.365, 2.971, 15.147], [4.12, 7.208, 15.349], [5.532, 9.286, 16.357], [6.113, 7.694, 18.955], [8.872, 6.806, 15.57], [5.789, 4.989, 15.434], [3.011, 1.498, 15.514]]}, "run_times": ["melt and quench of 2 cells with the learned potential PET-MAD, 64 runs (160 atoms): 2,158 to 6,108 s each on 4 vCPUs (AMD EPYC, Intel Xeon).", "r²SCAN relaxation, 128 runs (160 atoms): 242 to 1,417 s each on 16 vCPUs (AMD EPYC, Intel Xeon).", "HSE06 single point, 4 runs (160 atoms): 644 to 973 s each on 16 vCPUs (AMD EPYC, Intel Xeon)."]}